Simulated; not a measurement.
{"formula": "NiPdAs4", "space_group": "P2_1/c", "property": "orbital make-up of the electronic states", "method": {"name": "r²SCAN, with Löwdin's projections of the states", "program": "our DFT code", "known_error": "In our tests on 61 crystals, our DFT code and VASP agreed within 0.05 eV on a centre and 1 point on a share nine times in ten, but another choice of orbitals often changes a share by 10 to 60% of itself, and typically moves a centre by 0.1 eV, or by 0.3 for an early metal's d and 0.7 for a metal's p."}, "notes": ["Our DFT code projects the states on free atoms' orbitals, made orthogonal by Löwdin's method, and our own script averages over energy, so counts and shares are approximate.", "A shell's centre is the mean energy of the middle 80% of its filled states, over all its element's atoms, and its marks are the means around their 10% and 90% points. Its count includes its share of the bonds, so a formally empty shell has one too.", "Energies are from the Fermi level, and states are counted down to −12 eV, or −17 for As 4s and As 4p. A shell may have gaps between its marks, so its centre is a mean and needn't be a level. Weight in a distant band can pull a mark far out, and the centre too.", "Densities of states are of both spins, and are converged to about 5%, except beside narrow peaks and in dips. Those at the Fermi level are averaged over about 0.1 eV, so beside a steep edge they take in its tail.", "The rest of the states lies in shells that aren't named, such as most elements' outer s, or in no orbital, as between the atoms. Most metals' empty p shells aren't projected on, so their neighbours' counts and shares take in part of that weight."], "structure": {"cell": {"a": 5.894, "b": 5.893, "c": 5.893, "beta": 90.22}, "sites": [["Ni", "2a", 0, 0, 0], ["Pd", "2d", 0.5, 0, 0.5], ["As", "4e", 0.1103, 0.1246, 0.6243], ["As", "4e", 0.3714, 0.6125, 0.6122]], "relaxed_in": "r²SCAN", "starting_structure": "a calculated one from the Alexandria database"}, "values": {"filled_shells": {"Ni 3d": {"electrons_per_atom": 8.7, "centre_eV": -2.61, "lower_mark_eV": -4.1, "upper_mark_eV": -1.7}, "Pd 4d": {"electrons_per_atom": 8.9, "centre_eV": -4.02, "lower_mark_eV": -5.7, "upper_mark_eV": -2.5}, "As 4s": {"electrons_per_atom": 1.7, "centre_eV": -10.94, "lower_mark_eV": -13.3, "upper_mark_eV": -5.5}, "As 4p": {"electrons_per_atom": 3.4, "centre_eV": -3.45, "lower_mark_eV": -7.4, "upper_mark_eV": -0.8}}, "states_at_the_fermi_level_per_eV_per_atom": 0.2, "mean_states_per_eV_per_atom_in_ranges_from_the_fermi_level": {"−1.5 to 0 eV": 0.44, "−0.3 to 0 eV": 0.32, "0 to 0.3 eV": 0.15, "0 to 1.5 eV": 0.34}, "shares_at_the_fermi_level_percent": {"As 4p": 68, "Ni 3d": 15, "As 4s": 7, "Pd 4d": 6, "the rest": 5}, "states_at_the_fermi_level_per_eV_per_atom_of_its_element": {"Ni 3d": 0.18, "Pd 4d": 0.069, "As 4s": 0.02, "As 4p": 0.21}}, "ground_state": {"method": "r²SCAN", "program": "our DFT code", "energy_above_hull_meV_per_atom": 20, "magnetic_order": "none"}, "notes_on_the_results": {"notes": ["Within 1.5 eV of the Fermi level the density of states, per eV and atom and averaged over about 0.1 eV, is highest (0.60) at −1.05 eV. Within 1.5 eV of the Fermi level it is lowest (0.14) at +0.10 eV."]}, "run_times": {"this_property": ["Our DFT code, r²SCAN single point with density of states (12 atoms, 6×6×6 k-mesh, 11×11×11 k-mesh for the density of states): 46 s on 16 vCPUs (AMD EPYC)."]}}